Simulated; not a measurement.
{"formula": "CdS", "space_group": "F-43m", "property": "quasiparticle band gap", "method": {"name": "G₀W₀ from r²SCAN, without phonons or spin–orbit coupling, but for the values that name the coupling", "program": "dft", "known_error": "In our tests on 44 semiconductors without heavy atoms, none an oxide, G₀W₀ from r²SCAN missed the measured band gap by 0.15 eV on average, and was more often too wide."}, "notes": ["For the gap with spin–orbit coupling, each band edge is moved as the coupling moves it in r²SCAN.", "The DFT code gives the quasiparticle levels, and our own scripts extrapolate them in plane waves and k-points and interpolate them onto a denser mesh of k-points."], "values": {"band_gap_eV": 2.37, "gap_type": "direct", "valence_top_at": "Γ", "conduction_bottom_at": "Γ", "least_direct_gap_eV": 2.37, "numerical_error_eV": 0.09, "quasiparticle_weight_at_valence_top": 0.76, "quasiparticle_weight_at_conduction_bottom": 0.8, "gap_between_the_same_states_in_r²SCAN_eV": 1.54, "gap_between_the_same_states_with_bare_exchange_eV": 7.9, "band_gap_with_spin_orbit_eV": 2.35, "least_direct_gap_with_spin_orbit_eV": 2.35}, "measured": ["The measured band gap is 2.5 eV, at an unstated temperature, taken here to be of the form with space group F-43m (quoted by Jana and Śmiga, arXiv:2611.38481, 2026).", "A measured gap includes the effects of vibrations and of spin–orbit coupling, which usually narrow it, and an optical one is lower again by the exciton's binding. Where the gap is indirect, a value that isn't said to be direct or indirect may be the lowest direct gap.", "Measured: band gap 2.4 eV (sphalerite).", "Measured: band gap 2.42 eV (sphalerite, 298 K).", "Measured: band gap 2.37 eV (zincblende)."], "structure": {"cell": {"a": 5.878}, "sites": [["Cd", "4a", 0, 0, 0], ["S", "4c", 0.25, 0.25, 0.25]], "relaxed_in": "r²SCAN", "starting_structure": "a measured one from the Crystallography Open Database"}, "ground_state": {"method": "r²SCAN", "program": "dft", "energy_above_hull_meV_per_atom": 0, "band_gap_eV": 1.54, "magnetic_order": "none"}, "notes_on_the_results": {"notes": ["On 125 k-points, with the screening and the empty bands cut off at 100 eV, G₀W₀'s gap is an unconverged 2.10 eV. Extrapolating the mesh, from 64 and 125 points, changes that by +0.09 eV. Extrapolating the basis, by runs with harder PAW files and cutoffs of up to 600 eV on a coarser mesh, changes it by +0.18 eV. The numerical error is about ±0.09 eV, mostly from the k-mesh.", "Spin–orbit coupling changes r²SCAN's gap by under 0.02 eV."]}, "run_times": {"this_property": ["G₀W₀@r²SCAN quasiparticle energies with their ground state, 6 runs (2 atoms): from 2 s (2×2×2 k-mesh, 128 bands, 100 eV screening cutoff) to 2.0 min (2×2×2 k-mesh, 1,708 bands, 600 eV screening cutoff) on 4 vCPUs (AMD EPYC), summing to 3.2 min.", "r²SCAN single point with band energies, 2 runs (2 atoms, 6×6×6 k-mesh): 1 s (bands at 1 k-point) and 2 s (bands at 9 k-points) on 4 vCPUs.", "r²SCAN+SOC single point with band energies (2 atoms, 6×6×6 k-mesh, with a search for the band edges): 6 s on 4 vCPUs (AMD EPYC).", "Together these used 14 vCPU-minutes."]}}